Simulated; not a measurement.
{"formula": "YFe2C2", "space_group": "Fddd", "property": "Mössbauer parameters", "of": {"nucleus": "57Fe"}, "method": {"name": "r²SCAN", "program": "dft", "known_error": "In our tests its isomer shifts missed 37 measured ones by 0.07 mm/s on average, and its splittings were typically a quarter off, but far more in FeSi, FeP and FeSe and where d orbitals are nearly degenerate."}, "notes": ["The parameters are for atoms at rest. Velocities are for the γ ray of 14.41 keV. The splitting has the sign of eQVzz, for the excited level's tabulated quadrupole moment Q of +160 mb (Stone, IAEA, INDC(NDS)-0833, 2021).", "The isomer shift is against α-iron, at room temperature, from the density at the nucleus by a straight line that is fitted to the measured shifts of 37 sites.", "The remaining notes are on the crystal's structure and ground state.", "r²SCAN puts the magnetic metals Cr, Fe and Co too low in energy beside many of their compounds, so one that has been made can seem unstable, most of all where that element is among its competing phases."], "values": {"sites": {"Fe": {"isomer_shift_mm_per_s": -0.13, "quadrupole_splitting_mm_per_s": 0.49, "Vzz_1e21_V_per_m2": 2.93, "asymmetry": 0.09, "Vzz_axis": "at 36° to its shortest bond (to C)"}}}, "structure": {"origin_choice": 2, "cell": {"a": 5.907, "b": 8.37, "c": 8.938}, "sites": [["Y", "8a", 0.125, 0.125, 0.125], ["Fe", "16g", 0.125, 0.125, 0.4911], ["C", "16f", 0.125, 0.4381, 0.125]], "relaxed_in": "r²SCAN", "starting_structure": "a calculated one from the Alexandria database"}, "ground_state": {"method": "r²SCAN", "program": "dft", "energy_above_hull_meV_per_atom": 121, "magnetic_order": "none"}, "notes_on_the_results": {"notes": ["By Löwdin's projections, Fe's d orbitals hold 6.88 electrons, and dxy + dx²−y² − (dxz + dyz)/2 − dz² is +0.28, with z along the axis of Vzz. These counts move charge from anions to cations, so they compare only between sites with like neighbours, and to about 0.03 electron. A positive imbalance makes Vzz more positive, but uneven p orbitals, which aren't counted, often outweigh it."]}, "run_times": {"this_property": ["r²SCAN single point with electric field gradients, 2 runs (10 atoms): 16 s (13×13×13 k-mesh) and 24 s (16×16×16 k-mesh) on 16 vCPUs (AMD EPYC).", "r²SCAN single point (10 atoms, 768 k-points): 26 s on 4 vCPUs (AMD EPYC).", "Together these used 12 vCPU-minutes."]}}